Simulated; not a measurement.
{"formula": "Sr2MgRhO6", "space_group": "I4/m", "property": "surface energy and band edges", "of": {"face": "(1 1 0)", "terminations": ["O, with MgRhO2 at 0.26 Å beneath it as cut", "Sr2O2, with O at 1.69 Å beneath it as cut"]}, "method": {"name": "r²SCAN on a slab, with HSE06 for the band edges that are marked so", "program": "dft", "known_error": "Magnets with a gap are untested, and on ten faces of other crystals ionisation energies were on average 0.8 eV too low in r²SCAN and 0.4 eV off in HSE06, and up to 1.7 and 1.1 too low."}, "notes": ["The slab was started in the crystal's magnetic order, and no other was tried at the face.", "The band edges are the crystal's own, and leave out the face's states in the gap, which either side may hold.", "The moments are sizes, for each element's outermost atoms, however deep those lie. Each is within a sphere whose radius is about 0.4 of its atom's shortest bond, so a change in that bond at the face changes the value by that alone.", "The cut breaks 25.8 Sr–O (2.61 to 2.98 Å), 3.2 Mg–O (2.03 Å) and 3.2 Rh–O (1.91 Å) bonds per nm², for the two new faces together.", "The slab's two sides differ, so its energy and stress are their means, and any pair of numbers is in the order of the terminations.", "The slab's atoms weren't shaken in DFT, so any distortion that orders the orbitals at the face may have been missed. In our tests with a U on six faces whose ions have a choice of orbitals, shaking lowered two surface energies, by 12 and 23%.", "The slab is bare and stoichiometric. A learned potential (PET-OMat) chose its cut and starting positions, from which r²SCAN relaxed it, with its middle held. A reconstruction may have been missed.", "The remaining notes are on the crystal's structure and ground state.", "r²SCAN can choose the wrong magnetic order, or give one to a crystal that really has none."], "caution": "Some of these results are doubtful; see the notes after them.", "values": {"mean_surface_energy_J_per_m2": 1.22, "ionisation_energy_eV": [6.04, 4.5], "electron_affinity_eV": [5.76, 4.21], "ionisation_energy_hse06_eV": [6.72, 5.21], "electron_affinity_hse06_eV": [5.71, 4.2], "filled_surface_states_above_valence_top_eV": 0.27, "mean_tensile_surface_stress_averaged_over_directions_N_per_m": 1.6, "outer_atoms_move_out_from_slab_middle_A": [{"O": -0.03}, {"O": 0.06, "Sr": -0.2}], "moment_within_spheres_of_topmost_atoms_μB": [{"Rh": 1.03}, {"Rh": 1.16}], "their_moment_within_spheres_in_the_crystal_μB": [{"Rh": 1.21}, {"Rh": 1.21}]}, "structure": {"cell": {"a": 5.534, "c": 7.922}, "sites": [["Sr", "4d", 0, 0.5, 0.25], ["Mg", "2a", 0, 0, 0], ["Rh", "2b", 0, 0, 0.5], ["O", "4e", 0, 0, 0.2576], ["O", "8h", 0.2241, 0.2914, 0]], "relaxed_in": "r²SCAN", "starting_structure": "a calculated one from the Alexandria database", "slab": {"atoms": 120, "thickness_A": 23.5, "surface_cell": {"a": 7.83, "b": 7.92, "gamma": 90.0}}}, "ground_state": {"method": "r²SCAN", "program": "dft", "energy_above_hull_meV_per_atom": 0, "magnetic_order": "antiferromagnetic"}, "notes_on_the_results": {"notes": ["Another cut of this face, which the learned potential puts about as low or lower, wasn't calculated to the end or failed a check.", "The remaining notes are on the crystal's structure and ground state.", "The crystal's relaxation began in space group P2_1/c with 20 atoms in the primitive cell, and ended within 0.03 Å of the higher symmetry of space group I4/m.", "Without a U, the gap in r²SCAN of a compound with moments on an open d shell can be several times too narrow.", "The ground state leaves out spin–orbit coupling, which is strong on Rh, and can change or remove the moments, and with them the order and any gap."]}, "run_times": {"this_property": ["The learned potential PET-OMat, first guess at the structure, which DFT may not use (40 atoms): 9 s on 4 vCPUs (AMD EPYC).", "The learned potential PET-OMat, screening and relaxations of candidate slabs, 5 runs: from 12 s (at most 96 atoms) to 8.2 min (at most 200 atoms, 5 faces) on 16 vCPUs, summing to 16 min.", "r²SCAN single point, 18 runs (spin-polarised): from 33 s (40 atoms, 80 k-points) to 31 min (120 atoms, 49 k-points, cell with vacuum) on 16 vCPUs, summing to 2.5 h.", "r²SCAN single point, 2 runs (120 atoms, 49 k-points, spin-polarised, cell with vacuum): 11 to 13 min each on 32 vCPUs (Intel Xeon).", "r²SCAN relaxation in a fixed cell, 8 runs (spin-polarised, cell with vacuum): from 2.9 min (80 atoms, 9 k-points, 6 steps) to 16 min (120 atoms, 25 k-points, 4 steps) on 16 vCPUs (Intel Xeon), summing to 63 min.", "HSE06 single point with band energies (20 atoms, 32 k-points, bands at 3 k-points, spin-polarised): 41 s on 16 vCPUs (AMD EPYC).", "r²SCAN single point with band energies, 4 runs (spin-polarised): from 10 s (20 atoms, 32 k-points, bands at 1 k-point) to 64 min (120 atoms, 49 k-points, bands at 20 k-points, cell with vacuum) on 16 vCPUs (Intel Xeon), summing to 97 min.", "HSE06 single point, 3 runs (spin-polarised, cell with vacuum): from 7.2 min (80 atoms, 9 k-points) to 51 min (120 atoms, 4 k-points) on 16 vCPUs, summing to 77 min.", "Together these used 120 vCPU-hours.", "These runs were for 4 cuts of its faces together."]}}